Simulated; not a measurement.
{"formula": "ScCo2Al", "space_group": "Fm-3m", "property": "plasma frequency and Fermi velocity", "method": {"name": "r²SCAN", "program": "The DFT code and BoltzTraP2 26.3.1", "known_error": "In our tests on 28 metals, its plasma frequencies missed the measured ones by 13% in the median and were mostly too high, most of all in the magnets Fe and FeSn, at 1.7 and 2.6 times the measured."}, "notes": ["BoltzTraP2 interpolated the bands from 2992 irreducible k-points. The sums over the Fermi surface are at 300 K, without spin–orbit coupling, averaged over magnetic domains. The plasma frequency is Drude's, unscreened. All electrons are taken to have one mean free path λ, which isn't calculated. Correlations that make electrons heavier are left out.", "These are the figures of the magnetic order that is given, and can change much with that order.", "The remaining notes are on the crystal's structure and ground state.", "r²SCAN puts the magnetic metals Cr, Fe and Co too low in energy beside many of their compounds, so one that has been made can seem unstable, most of all where that element is among its competing phases.", "r²SCAN can give a metal moments that are too large, or that the real one lacks, and can choose the wrong order."], "caution": "The crystal's structure or ground state is in some doubt; see the notes after the results.", "structure": {"cell": {"a": 5.948}, "sites": [["Sc", "4a", 0, 0, 0], ["Co", "8c", 0.25, 0.25, 0.25], ["Al", "4b", 0.5, 0.5, 0.5]], "relaxed_in": "r²SCAN", "starting_structure": "a calculated one from the Open Quantum Materials Database"}, "values": {"plasma_frequency_eV": 3.31, "rms_fermi_velocity_1e5_m_per_s": 4.04, "resistivity_times_mean_free_path_1e-16_ohm_m2": 20.3}, "ground_state": {"method": "r²SCAN", "program": "dft", "energy_above_hull_meV_per_atom": 4, "magnetic_order": "antiferromagnetic", "kind_of_order_is_decided_in_this_method": false}, "notes_on_the_results": {"notes": ["On their own k-mesh, these sums have 0.34 states per eV and atom at the Fermi level.", "The remaining notes are on the crystal's structure and ground state.", "The magnetic order is undecided, since the lowest states are too close to rank with confidence.", "In its magnetic order, a distortion strains the crystal by up to 0.6%, which is averaged out in the structure that is given."]}, "run_times": {"this_property": ["r²SCAN single point with band energies, 13 runs (8 atoms, 2,048 k-points, spin-polarised): from 23 s (bands at 84 k-points) to 39 s (bands at 748 k-points) on 16 vCPUs (AMD EPYC), summing to 6.8 min.", "BoltzTraP2, band interpolation and Boltzmann transport, 5 runs (8 atoms): from 8 s (14 bands, 189 irreducible k-points) to 91 s (16 bands, 2,992 irreducible k-points) on 4 vCPUs (AMD EPYC), summing to 2.2 min.", "Together these used 2.0 vCPU-hours."]}}